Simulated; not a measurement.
{"formula": "Ag3PbCl2F6", "space_group": "C2/m", "property": "magnetic ground state among collinear orders", "method": {"name": "r²SCAN", "program": "dft", "known_error": "On oxides and halides that come out as metals without a U in our tests, it told rightly whether a magnet has a net moment or is an antiferromagnet in 25 of 44, and gave moments to 32 of 38 that have no magnetic order. Its competing phases and elements may have used any of our builds. Put on one zero, their energies agreed within 0.13 meV per atom in nine of ten, but about one magnetic run in fifty ended in another state."}, "notes": ["The moments are spins alone, and a site's is that within a sphere whose radius is about 0.4 of its atom's shortest bond.", "A label such as Ag1 counts that element's sites, in the structure's order.", "The values with spin–orbit coupling rest on a further run, with no atom moved and the spins started along c. All the others leave it out.", "Without a U, r²SCAN can turn an insulating oxide or halide with moments into a metal.", "r²SCAN can give a metal moments that are too large, or that the real one lacks, and can choose the wrong order."], "caution": "Some of these results are doubtful; see the notes after them.", "values": {"magnetic_order": "antiferromagnetic", "kind_of_order_is_decided_in_this_method": false, "net_moment_μB_per_formula_unit": 0.0, "site_moments_μB": {"Ag1": [0.22, -0.22], "Ag2": [0.14, -0.14], "Cl": [0.1, -0.1]}, "with_spin_orbit": {"sizes_of_spin_moments_μB": {"Ag": 0.16}}, "without_it_on_the_same_k_points": {"sizes_of_spin_moments_μB": {"Ag": 0.17}}, "list_of_orders": [{"order": "the ground state's order (spins opposed in all of the Ag1–Ag1 pairs at 4.76 Å, none at 6.83 Å and all at 7.31 Å)", "energy_meV_per_magnetic_atom": -2.2}, {"order": "parallel spins", "energy_meV_per_magnetic_atom": 0}, {"order": "parallel spins on Ag1 with the smaller Ag1 and Ag2 opposed (0.2 μB on only half of the Ag)", "energy_meV_per_magnetic_atom": 2.3}, {"order": "spins opposed in all of the Ag1–Ag1 pairs at 4.76 Å, all at 6.83 Å and half at 7.31 Å", "energy_meV_per_magnetic_atom": 2.3}]}, "structure": {"cell": {"a": 12.932, "b": 6.834, "c": 4.765, "beta": 92.13}, "sites": [["Ag", "2a", 0, 0, 0], ["Ag", "4f", 0.25, 0.25, 0.5], ["Pb", "2d", 0, 0.5, 0.5], ["Cl", "4i", 0.1762, 0, 0.811], ["F", "4i", 0.3592, 0, 0.2733], ["F", "8j", 0.0665, 0.2772, 0.2642]], "relaxed_in": "r²SCAN", "starting_structure": "a calculated one from the Alexandria database"}, "ground_state": {"method": "r²SCAN", "program": "dft", "energy_above_hull_meV_per_atom": 23}, "notes_on_the_results": {"notes": ["By their coarse meshes of k-points, the list's energies can be several meV off.", "The magnetic order is undecided, since the lowest states are too close to rank with confidence. One of them has a net moment of 0.9 μB per formula unit, and the values are for another. Spins are parallel out to 3.42 Å, and opposed in all of the Ag1–Ag2 pairs at 4.30 Å and in none at 4.43 Å.", "This is the lowest state found from 11 collinear starts. The list's distances and energies, per Ag, are from rougher runs with fewer k-points, on the structure relaxed from parallel spins. With the full k-points, and relaxed only where that promised a gain, this state lies 0.5 meV per Ag below parallel spins. Relaxing this order promised next to no gain, so its structure is the one to which the parallel start relaxed. The list leaves out further states, from +3.1 up.", "The ground state's Fermi level lies about 0.4 eV below a gap of about 0.8 eV, with 2 holes between them for every 24 atoms."]}}